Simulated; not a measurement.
{"formula": "Ba2Pt4AgGe3", "space_group": "P-4m2", "property": "optical response and colour of a metal", "method": {"name": "r²SCAN", "program": "dft", "known_error": "In our tests on 21 metals, its reflectance near 633 nm missed the measured one by 4 percentage points in the median, but by 19 to 28 in copper, TiN and AuAl₂, and in an earlier test by 38 in VN."}, "notes": ["The spectrum is that of independent particles, without local fields or spin–orbit coupling. The free electrons' damping isn't calculated, but taken as 0.1 eV. The transitions between bands are smeared by 0.1 eV, and their lifetimes, which would smooth peaks and dips, are left out.", "A reflectance is a flat surface's at normal incidence, and the colour is that of its mirror reflection in daylight. They and ε are means over polarisations. The film is free-standing and has that mean ε, and the sunlight is AM1.5G. The sphere is far smaller than the wavelength, and a value for a range is a mean over photon energy. The dip is the lowest clear local minimum from 390 to 750 nm, and its place is only rough.", "The lowest plasmon is taken as the first energy at which ε₁ rises through zero with an ε₂ under 2, or under 5 if that zero is sharp. The strongest peak of energy loss can lie far higher. Over 8 eV ε₁ often grazes zero, so the plasmon can be many eV wide, and another zero could have counted. Its energy hasn't been tested against measurement."], "values": {"unscreened_plasma_energy_of_free_electrons_eV": 4.14, "least_unscreened_plasma_energy_over_polarisations_eV": 3.04, "polarisation_of_plasmon_and_onset": "across c", "lowest_plasmon_eV": 12.22, "interband_onset_eV": null, "reflectance_percent": {"450 nm": 42, "550 nm": 53, "633 nm": 50, "650 nm": 50}, "permittivity_at_633_nm": {"ε1": -1.5, "ε2": 13}, "dip_in_reflectance": {"wavelength_nm": 400, "reflectance_percent": 37}, "interband_ε2": {"0.5 eV": 69, "0.75 eV": 38, "1 eV": 25, "1.25 eV": 16, "1.5 eV": 16, "2 eV": 12, "3 eV": 8.2, "5 eV": 5.7}, "plasmonic_quality_−ε1/ε2_at_633_nm": 0.12, "colour_CIELAB": {"L*": 77, "a*": -5, "b*": 9, "C*": 11}, "sunlight_absorbed_by_an_opaque_piece_percent": 43, "daylight_through_a_10_nm_film_percent": 33, "width_of_hyperbolic_range_eV": 0.0, "absorption_of_a_small_sphere_in_water_um2_per_um3": {"400 to 700 nm": 23, "700 to 1350 nm": 7.9}, "mean_interband_ε2_from_800_to_2500_nm": 30}, "structure": {"cell": {"a": 4.54, "c": 10.314}, "sites": [["Ba", "2g", 0, 0.5, 0.2531], ["Pt", "1a", 0, 0, 0], ["Pt", "1b", 0.5, 0.5, 0], ["Pt", "2g", 0, 0.5, 0.6406], ["Ag", "1c", 0.5, 0.5, 0.5], ["Ge", "1d", 0, 0, 0.5], ["Ge", "2g", 0, 0.5, 0.8846]], "relaxed_in": "r²SCAN", "starting_structure": "a calculated one from the Alexandria database"}, "ground_state": {"method": "r²SCAN", "program": "dft", "energy_above_hull_meV_per_atom": 71, "magnetic_order": "none"}, "notes_on_the_results": {"notes": ["The free electrons' plasma energy is 4.14 eV (4.6 across c and 3.0 along c). The plasmon is given for light polarised across c, where the crystal conducts best. That polarisation's ε₁ first rises through zero at 1.82 eV, but with an ε₂ of 12 that is too damped to count as a plasmon. The lowest zero that is sharp, or has little loss, is the plasmon at 12.22 eV.", "For light polarised across c, the ε₂ of the transitions between bands is already over 1 at 0.3 eV, the lowest energy that is looked at, so no onset is given. A clear window, in which it stays under 1 just above the plasmon, is looked for only where the plasmon lies under 5 eV.", "At 633 nm, by axis, ε is 1.8 + 12i across c and −8.0 + 13i along c. Depending on the polarisation, it reflects 43% across c and 62% along c, a contrast of 19 points.", "The absorption of a small sphere of it in water has no strong, clear peak between 0.5 and 5 eV, but rises to 55 μm² per μm³ by 5 eV. The sphere's plasmon needs ε₁ near −3.5 and a small ε₂.", "From 6.16 eV to 6.63 eV, ε₁ is negative for one polarisation and positive for another, and that is the widest of several such stretches. But to count as hyperbolic it has to be larger in size than ε₂ in both, and no such range is 0.05 eV wide. Within that stretch it comes nearest at 6.45 eV, where ε is 0.37 + 5.8i across c and −0.42 + 6.7i along c."]}, "run_times": {"this_property": ["r²SCAN single point with independent-particle optics (10 atoms, 294 k-points, 147-point k-mesh for the optics, 172 bands, k·p interpolation between the k-points): 3.1 min on 4 vCPUs (Intel Xeon)."]}}